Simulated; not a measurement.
{"formula": "ScRhCuGa", "space_group": "F-43m", "property": "plasma frequency and Fermi velocity", "method": {"name": "r²SCAN", "program": "The DFT code and BoltzTraP2 26.3.1", "known_error": "In our tests on 28 metals, its plasma frequencies missed the measured ones by 13% in the median and were mostly too high, most of all in the magnets Fe and FeSn, at 1.7 and 2.6 times the measured."}, "notes": ["BoltzTraP2 interpolated the bands from 120 irreducible k-points. The sums over the Fermi surface are at 300 K, without spin–orbit coupling. The plasma frequency is Drude's, unscreened. All electrons are taken to have one mean free path λ, which isn't calculated. Correlations that make electrons heavier are left out."], "structure": {"cell": {"a": 6.189}, "sites": [["Sc", "4a", 0, 0, 0], ["Rh", "4c", 0.25, 0.25, 0.25], ["Cu", "4d", 0.75, 0.75, 0.75], ["Ga", "4b", 0.5, 0.5, 0.5]], "relaxed_in": "r²SCAN", "starting_structure": "a calculated one from the Open Quantum Materials Database"}, "values": {"plasma_frequency_eV": 5.61, "rms_fermi_velocity_1e5_m_per_s": 5.8, "resistivity_times_mean_free_path_1e-16_ohm_m2": 9.26}, "ground_state": {"method": "r²SCAN", "program": "dft", "energy_above_hull_meV_per_atom": 107, "magnetic_order": "none"}, "notes_on_the_results": {"notes": ["On their own k-mesh, these sums have 0.53 states per eV and atom at the Fermi level."]}, "run_times": {"this_property": ["r²SCAN single point with band energies, 3 runs (4 atoms, 9×9×9 k-mesh): from 10 s (bands at 56 k-points) to 22 s (bands at 320 k-points) on 4 vCPUs (Intel Xeon), summing to 43 s.", "BoltzTraP2, band interpolation and Boltzmann transport, 2 runs (4 atoms, 3 bands): 9 s (120 irreducible k-points) and 10 s (56 irreducible k-points) on 4 vCPUs (AMD EPYC).", "Together these used 4.1 vCPU-minutes."]}}